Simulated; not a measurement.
{"formula": "HfTeSe", "space_group": "C2/m", "property": "lattice thermal conductivity", "of": {"temperature_K": 600}, "method": {"name": "the phonons' Boltzmann equation with three-phonon, four-phonon and isotope scattering but none by electrons, and wave-like tunnelling between branches, on forces from r²SCAN+rVV10", "program": "The DFT code, phono3py 4.13 and FourPhonon 1.3, with our own scripts for the force constants", "known_error": "In our test of r²SCAN+rVV10 near 300 K on 14 crystals of layers or chains, and none of molecules, it was typically a factor of 1.4 from the measured value, and mostly too high. None of those was a metal or a magnet, or held hydrogen."}, "notes": ["Te and Se are ordered here on sites with like surroundings, over which a real sample may mix them at random. The conductivity is the ordered model's. Scattering by disorder is left out, so the disordered alloy's may be several times lower, above all where it mixes unlike masses.", "The conductivity is a mean over directions, for the perfect lattice as it is at 0 K, whether or not that survives to this temperature.", "The force constants were fitted to the forces in 244 randomly displaced supercells, without the long-range forces of Born charges, which need a gap.", "Across weak bonds the value is the least sure: in three layered crystals, other random supercells moved it by 11 to 24%, and the ratio of the best direction to the worst by up to 37%.", "The strongest bonds set the cubic forces' share, which says little of a loosely held atom.", "The carriers' medians are weighted by the heat that each mode carries, and that of the free path needn't be the product of the other two. These medians follow whichever modes still carry the heat, so more scattering can raise them.", "The carriers' speed along a direction is only its part that way, and the figures that name no direction are of the mean.", "Branches are counted from the lowest at each wavevector.", "The phonons' mesh has 2,090 wavevectors, and a listed mode's share of the heat is that of all its equivalent wavevectors together. The modes nearest Γ also stand for the longer waves that the mesh misses, so their shares, and those of the lowest frequencies, depend on the mesh.", "Tunnelling between branches is in the conductivity, and is left out of the shares of the heat and of the medians.", "The heat capacity and the diffusivity too are the vibrations' alone.", "The supercells' electrons are smeared by 0.2 eV, which weakens any anomaly that comes from the Fermi surface.", "Wavevectors q are in the reciprocal axes of the conventional cell.", "The values leave out spin–orbit coupling."], "caution": "The crystal's structure or ground state is in some doubt; see the notes after the results.", "values": {"conductivity_W_per_m_K": 2.7, "conductivity_by_axis_W_per_m_K": {"a": 1.1, "b": 4.0, "c": 3.4}, "principal_conductivities_W_per_m_K": [0.6, 3.4, 4.0], "isotopically_pure_conductivity_W_per_m_K": 2.7, "conductivity_in_100_nm_grains_W_per_m_K": 1.9, "conductivity_by_axis_within_one_100_nm_grain_W_per_m_K": {"a": 0.77, "b": 3.0, "c": 2.4}, "frequency_below_which_heat_is_carried_in_100_nm_grains_cm-1": {"50%": 45, "90%": 98}, "percent_of_heat_by_the_lowest_three_branches_in_100_nm_grains": 66, "lattice_thermal_diffusivity_mm2_per_s": 1.8, "isochoric_heat_capacity_MJ_per_m3_K": 1.45, "heat_carriers": {"median_free_path_nm": 28, "median_speed_km_per_s": 1.8, "median_lifetime_ps": 11, "percent_of_heat_capacity_that_carries_half_the_heat": 1.8}, "heat_carriers_along_the_best_direction": {"median_speed_km_per_s": 1.6, "median_lifetime_ps": 9.4, "percent_of_heat_capacity_that_carries_half_the_heat": 1.4}, "heat_carriers_along_the_worst_direction": {"median_speed_km_per_s": 1.1, "median_lifetime_ps": 34, "percent_of_heat_capacity_that_carries_half_the_heat": 0.21}, "frequency_below_which_heat_is_carried_cm-1": {"50%": 35, "90%": 87}, "percent_of_heat_by_frequency_cm-1": {"0 to 20": 25, "20 to 40": 33, "40 to 60": 17, "60 to 80": 13, "80 to 100": 6, "100 to 120": 3, "over 120": 4}, "percent_of_heat_by_branch": {"1": 21, "2": 21, "3": 32, "4": 9, "5": 7, "6": 2, "7 to 18": 7}, "modes_that_carry_the_most_heat": [{"branch": 3, "at": "q = (1/5, 0, −1/11)", "equivalent_wavevectors": 2, "frequency_cm-1": 16, "speed_km_per_s": 3.5, "lifetime_ps": 120, "percent_of_heat": 2.6}, {"branch": 3, "at": "q = (0, 1/19, 0)", "equivalent_wavevectors": 2, "frequency_cm-1": 17, "speed_km_per_s": 3.6, "lifetime_ps": 99, "percent_of_heat": 2.2}, {"branch": 3, "at": "q = (1/5, 1/19, 0)", "equivalent_wavevectors": 4, "frequency_cm-1": 19, "speed_km_per_s": 3.3, "lifetime_ps": 58, "percent_of_heat": 1.9}, {"branch": 3, "at": "q = (0, 1/19, 1/11)", "equivalent_wavevectors": 4, "frequency_cm-1": 24, "speed_km_per_s": 3.5, "lifetime_ps": 43, "percent_of_heat": 1.6}, {"branch": 3, "at": "q = (0, 0, 1/11)", "equivalent_wavevectors": 2, "frequency_cm-1": 17, "speed_km_per_s": 3.6, "lifetime_ps": 72, "percent_of_heat": 1.6}, {"branch": 2, "at": "q = (1/5, 1/19, 0)", "equivalent_wavevectors": 4, "frequency_cm-1": 12, "speed_km_per_s": 2.2, "lifetime_ps": 90, "percent_of_heat": 1.4}, {"branch": 3, "at": "q = (1/5, 1/19, −1/11)", "equivalent_wavevectors": 4, "frequency_cm-1": 24, "speed_km_per_s": 3.5, "lifetime_ps": 35, "percent_of_heat": 1.3}, {"branch": 2, "at": "q = (0, 0, 1/11)", "equivalent_wavevectors": 2, "frequency_cm-1": 10, "speed_km_per_s": 2.1, "lifetime_ps": 150, "percent_of_heat": 1.2}], "heat_capacity_weighted_anharmonic_linewidth_percent_of_frequency": 3.0, "cubic_forces_at_classical_thermal_displacements_percent_of_harmonic": 24, "four_phonon_percent_of_heat_carrying_phonons_scattering": 10, "tunnelling_percent_of_conductivity": 3}, "structure": {"cell": {"a": 14.508, "b": 3.871, "c": 6.683, "beta": 115.22}, "sites": [["Hf", "4i", 0.2502, 0, 0.2592], ["Te", "4i", 0.1137, 0, 0.7936], ["Se", "4i", 0.3649, 0, 0.6938]], "relaxed_in": "r²SCAN+rVV10", "starting_structure": "a calculated one from the Alexandria database"}, "ground_state": {"method": "r²SCAN+rVV10", "program": "dft", "energy_above_hull_meV_per_atom": 4, "magnetic_order": "none"}, "notes_on_the_results": {"notes": ["The direction of the lowest principal value lies 1° from the normal to b and c.", "In r²SCAN+rVV10 the crystal has no gap, or one of under 0.1 eV. Heat that electrons carry, which is most of a good metal's, is left out, and so is their scattering of phonons. In our test, InAs, InSb and black phosphorus, whose calculated gaps are under 0.1 eV, came within 13% of their measured conductivities. Cu, TiC and θ-TaN came within 15% of the lattice's part in published calculations that have that scattering, but W was 4 times as high. Al was about 2 to 3.5 times as high as published even without it. TiN, HfN, TaC and NbC, which were checked for their high values, were 4 to 9 times as high as published lattice parts.", "The conductivity would be 12% higher without four-phonon scattering, and 6% lower in the relaxation-time approximation.", "Our own correction for the longest sound waves, which phono3py's mesh samples poorly, gives 8% of the conductivity.", "The grains' walls are taken to scatter every phonon. The conductivity in grains includes 0.08 W/(m K) of tunnelling, which was calculated again with the walls' scattering added to the modes' widths. The values by axis within one grain include tunnelling.", "By the fitted force constants, the lowest optical mode at Γ is 58 cm⁻¹, with 66% of its kinetic energy on Hf, 24% on Te and 10% on Se; and the lowest mode of the waves that double the cell, at the zone-boundary point q = (1, 0, 0), is 18 cm⁻¹, moving the atoms mostly along c, with 48% of its kinetic energy on Hf, 31% on Te and 21% on Se. Under 40 cm⁻¹ the fit can be off by tens of cm⁻¹, and can hide a weak instability. A mode can be low because its atoms are heavy, so these shares needn't show which atom is held most loosely.", "A separate calculation of its harmonic spectrum, by frozen waves, found no imaginary mode at its own wavevectors.", "The remaining notes are on the crystal's structure and ground state.", "In r²SCAN+rVV10, a gap as narrow as this crystal's is often half the real one, or less.", "Spin–orbit coupling takes the ground state's density of states at the Fermi level from 0.00 to 0.04 per eV per atom."]}, "run_times": {"this_property": ["Drawing of randomly displaced supercells: 2 s on 4 vCPUs (AMD EPYC).", "r²SCAN+rVV10 single point, 248 runs: from 9 s (18 atoms, 36 k-points) to 49 s (30 atoms, 50 k-points) on 16 vCPUs (AMD EPYC), summing to 99 min.", "phono3py and FourPhonon, phonon Boltzmann transport with three-phonon scattering and randomly sampled four-phonon processes, after a fit of force constants to given forces (6 atoms, 2,090 three-phonon q-points): 5.7 min on 16 vCPUs (AMD EPYC).", "Together these used 28 vCPU-hours."]}}